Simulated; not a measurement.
{"formula": "Mg2Cd3TeS4", "space_group": "I-4m2", "property": "point defect", "of": {"defect": "Li on Mg's site"}, "method": {"name": "r²SCAN+rVV10 supercell at one k-point, searched from several starting structures in PBEsol, corrected for its size, and set against HSE06's band edges", "program": "VASP 6.6.1, with our DFT code for the band edges and the permittivity, and pydefect 0.10.1 for the correction", "known_error": "Twenty-four acceptors' levels were 0.26 eV from measured ones on average, and mostly too deep; formation energies were 0.5 eV off for Schottky and Frenkel pairs, nearly all in halides, and a like calculation of neutral oxygen vacancies was 0.8 eV off."}, "notes": ["Charges from +1 to −1 were calculated, in a supercell of 90 atoms whose images lie 12.6 Å apart. There, at one mean-value k-point, away from Γ, VASP relaxed ten defect structures with PBEsol, and then, with r²SCAN+rVV10, the best at each charge that the defect held. A relaxation stops, often at its first step in the second functional, once it is predicted to gain under 4 meV more in the first or 8 meV in the second, and that gain is counted. One that runs out of steps may have up to 50 meV left. The size correction (after Kumagai and Oba) uses a static permittivity of 8.2 to 8.3 by axis.", "Only the nearest neighbours are listed, so longer bonds may be left out.", "The remaining notes are on the crystal's structure and ground state.", "The gap in r²SCAN+rVV10 is typically 20 to 30% too narrow, by our tests."], "caution": "Some of these results are doubtful; see the notes after them.", "values": {"host_band_gap_eV": 1.77, "stable_charges": [0, -1], "transition_levels": [{"charges": "0/-1", "above_valence_band_eV": 0.11, "below_conduction_band_eV": 1.66, "kind": "shallow acceptor"}], "formation_energy_with_fermi_level_at_valence_band_top_eV": {"0": 0.77, "-1": 0.88}, "formation_energy_with_fermi_level_in_mid_gap_eV": -0.01, "growth_for_these_energies": {"favours_the_defect": "most", "chemical_potentials_from_elements_at_0_K_eV": {"Li": -2.0, "Mg": -2.86}, "in_equilibrium_with": ["the phases into which the crystal would decompose, in its place", "elemental Te", "solid CdS from the Materials Project", "solid CdTe from the Materials Project", "solid MgS from the Materials Project", "solid Li₂S from the Materials Project"]}}, "structure": {"cell": {"a": 4.211, "c": 28.906}, "sites": [["Mg", "4e", 0, 0, 0.4066], ["Cd", "2a", 0, 0, 0], ["Cd", "4e", 0, 0, 0.1875], ["Te", "2c", 0, 0.5, 0.25], ["S", "4f", 0, 0.5, 0.0495], ["S", "4f", 0, 0.5, 0.6375]], "relaxed_in": "r²SCAN+rVV10", "starting_structure": "a calculated one, made by putting other elements into a structure from the Materials Project or the Crystallography Open Database and relaxing it with the learned potential PET-OMat"}, "ground_state": {"method": "r²SCAN+rVV10", "program": "our DFT code", "energy_above_hull_meV_per_atom": 51, "magnetic_order": "none"}, "notes_on_the_results": {"notes": ["Aligned by the mean electrostatic potential, HSE06's valence-band top lies 0.26 eV below r²SCAN+rVV10's, and its conduction-band bottom 0.18 eV above r²SCAN+rVV10's, whose gap is 1.32 eV with the supercell's settings. These values leave out spin–orbit coupling, which narrows the ground state's gap by 0.09 eV. Unless it is said below, a deep level stays put while those edges move, so its depth changes by that edge's shift.", "The level (0/−1) is shallow: no deeper state of its hole was found by a search that began in PBEsol, and a hydrogen-like model with a calculated band mass of 0.56 free-electron masses binds it by roughly 0.11 eV.", "At a charge of −1, it has 4 S at 2.44 Å, where Mg had 4 S at 2.46 Å.", "These energies put the crystal 51 meV per atom above its competing phases of other formulas, so it is taken as level with them, which narrows the chemical potentials' range or fixes them.", "With the Fermi level at the valence-band top, the formation energy is 2.75 eV at a charge of +1. By these runs that charge is never stable, and in a larger cell the defect may not keep it.", "With the Fermi level less than 0.89 eV below the conduction-band bottom its energy is below zero, so it would form until it had pushed the Fermi level back. No growth is in equilibrium with so unstable a crystal. Its own atoms' chemical potentials are on average 0.05 eV higher than those that are used, and one element's may be many times that, which would shift the formation energies, but not the levels."]}, "run_times": {"this_property": ["Our DFT code, r²SCAN single point, 2 runs (10 atoms): 8 s (49 k-points) and 33 s (243 k-points) on 4 vCPUs (Intel Xeon).", "Our DFT code, r²SCAN single point with band energies, 2 runs (10 atoms, 49 k-points): 5 s (bands at 8 k-points) and 15 s (bands at 34 k-points) on 4 vCPUs (AMD EPYC).", "Our DFT code, HSE06 single point with band energies (10 atoms, 81 k-points, bands at 1 k-point): 97 s on 16 vCPUs (AMD EPYC).", "Our DFT code, r²SCAN single point with band energies (10 atoms, 81 k-points, bands at 4 k-points): 11 s on 4 vCPUs (AMD EPYC).", "Our DFT code, r²SCAN DFPT Γ-point phonons, permittivity and Born charges with their ground state (10 atoms, 81 k-points, 200-point k-mesh for the density and further k-points of its own for the field's response): 67 s on 16 vCPUs (AMD EPYC).", "pydefect, finite-size charge corrections, 10 runs: 2 to 3 s each on 4 vCPUs (AMD EPYC), summing to 24 s.", "Its runs, timed or not, include those on the perfect crystal, and any on an element, but not those behind its hull of competing phases."]}}